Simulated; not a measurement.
{"formula": "ThAgPO", "space_group": "P4/nmm", "property": "lattice thermal conductivity", "of": {"temperature_K": 600}, "method": {"name": "the phonons' Boltzmann equation with three-phonon, four-phonon and isotope scattering, and wave-like tunnelling between branches, on forces from r²SCAN", "program": "The DFT code, phono3py 4.13 and FourPhonon 1.3, with our own scripts for the force constants", "known_error": "In our test of r²SCAN near 300 K on 7 crystals with such strongly damped phonons, it was typically a factor of 1.4 from the measured value, and mostly too low."}, "notes": ["The crystal is taken as perfectly ordered, and any mixing of its elements on one kind of site, as in a solid solution, would usually lower the conductivity, and greatly if their masses differ widely.", "The conductivity is a mean over directions, for the perfect lattice as it is at 0 K, whether or not that survives to this temperature.", "The force constants were fitted to the forces in 90 randomly displaced supercells, without the long-range forces of Born charges, for which the crystal's gap in r²SCAN is too narrow.", "The strongest bonds set the cubic forces' share, which says little of a loosely held atom.", "The carriers' medians are weighted by the heat that each mode carries, and that of the free path needn't be the product of the other two. These medians follow whichever modes still carry the heat, so more scattering can raise them.", "The carriers' speed along a direction is only its part that way, and the figures that name no direction are of the mean.", "Branches are counted from the lowest at each wavevector.", "The phonons' mesh has 1,183 wavevectors, and a listed mode's share of the heat is that of all its equivalent wavevectors together. The modes nearest Γ also stand for the longer waves that the mesh misses, so their shares, and those of the lowest frequencies, depend on the mesh. The four-phonon rates are sampled at random, so the lifetime and share of a mode that is scattered mostly that way can be far off.", "Tunnelling between branches is in the conductivity, and is left out of the shares of the heat and of the medians.", "Wavevectors q are in the reciprocal axes of the conventional cell.", "The vibrations are calculated without spin–orbit coupling, which can shift them with such heavy atoms.", "The remaining notes are on the crystal's structure and ground state.", "r²SCAN puts Cu's and Ag's filled d levels too high, so such a compound's gap is typically 0.6 to 1.1 eV too narrow, and can close."], "caution": "Some of these results are doubtful; see the notes after them.", "structure": {"origin_choice": 2, "cell": {"a": 3.973, "c": 8.843}, "sites": [["Th", "2c", 0.25, 0.25, 0.3467], ["Ag", "2a", 0.75, 0.25, 0], ["P", "2c", 0.25, 0.25, 0.7989], ["O", "2b", 0.75, 0.25, 0.5]], "relaxed_in": "r²SCAN", "starting_structure": "a calculated one from the Materials Project"}, "values": {"conductivity_W_per_m_K": 2.7, "conductivity_by_axis_W_per_m_K": {"a": 3.5, "b": 3.5, "c": 0.99}, "isotopically_pure_conductivity_W_per_m_K": 2.7, "conductivity_in_100_nm_grains_W_per_m_K": 2.3, "conductivity_by_axis_within_one_100_nm_grain_W_per_m_K": {"a": 3.1, "b": 3.1, "c": 0.77}, "frequency_below_which_heat_is_carried_in_100_nm_grains_cm-1": {"50%": 87, "90%": 350}, "percent_of_heat_by_the_lowest_three_branches_in_100_nm_grains": 38, "lattice_thermal_diffusivity_mm2_per_s": 1.2, "isochoric_heat_capacity_MJ_per_m3_K": 2.31, "heat_carriers": {"median_free_path_nm": 4.3, "median_speed_km_per_s": 2.2, "median_lifetime_ps": 2.6, "percent_of_heat_capacity_that_carries_half_the_heat": 5.8}, "heat_carriers_along_the_best_direction": {"median_speed_km_per_s": 1.8, "median_lifetime_ps": 2.3, "percent_of_heat_capacity_that_carries_half_the_heat": 4.7}, "heat_carriers_along_the_worst_direction": {"median_speed_km_per_s": 1.5, "median_lifetime_ps": 10, "percent_of_heat_capacity_that_carries_half_the_heat": 0.21}, "frequency_below_which_heat_is_carried_cm-1": {"50%": 79, "90%": 345}, "percent_of_heat_by_frequency_cm-1": {"0 to 50": 33, "50 to 100": 32, "100 to 150": 12, "150 to 200": 1, "200 to 250": 3, "250 to 300": 3, "300 to 350": 7, "350 to 400": 5, "over 400": 4}, "percent_of_heat_by_branch": {"1": 14, "2": 14, "3": 17, "4": 5, "5": 5, "6": 6, "7 to 24": 40}, "modes_that_carry_the_most_heat": [{"branch": 3, "at": "q = (1/13, 0, 0)", "equivalent_wavevectors": 4, "frequency_cm-1": 32, "speed_km_per_s": 4.8, "lifetime_ps": 23, "percent_of_heat": 4.4}, {"branch": 3, "at": "q = (1/13, 0, 1/7)", "equivalent_wavevectors": 8, "frequency_cm-1": 38, "speed_km_per_s": 4.3, "lifetime_ps": 13, "percent_of_heat": 3.1}, {"branch": 3, "at": "q = (1/13, 1/13, 1/7)", "equivalent_wavevectors": 8, "frequency_cm-1": 49, "speed_km_per_s": 4.2, "lifetime_ps": 10, "percent_of_heat": 2.1}, {"branch": 3, "at": "q = (1/13, 1/13, 0)", "equivalent_wavevectors": 4, "frequency_cm-1": 45, "speed_km_per_s": 4.6, "lifetime_ps": 15, "percent_of_heat": 2.1}, {"branch": 1, "at": "q = (1/13, 0, 1/7)", "equivalent_wavevectors": 8, "frequency_cm-1": 20, "speed_km_per_s": 2.2, "lifetime_ps": 26, "percent_of_heat": 1.7}, {"branch": 3, "at": "q = (0, 0, 1/7)", "equivalent_wavevectors": 2, "frequency_cm-1": 22, "speed_km_per_s": 3.9, "lifetime_ps": 34, "percent_of_heat": 1.6}, {"branch": 2, "at": "q = (1/13, 0, 0)", "equivalent_wavevectors": 4, "frequency_cm-1": 19, "speed_km_per_s": 2.8, "lifetime_ps": 22, "percent_of_heat": 1.4}, {"branch": 2, "at": "q = (1/13, 0, 1/7)", "equivalent_wavevectors": 8, "frequency_cm-1": 23, "speed_km_per_s": 2.5, "lifetime_ps": 13, "percent_of_heat": 1.1}], "heat_capacity_weighted_anharmonic_linewidth_percent_of_frequency": 5.3, "cubic_forces_at_classical_thermal_displacements_percent_of_harmonic": 21, "four_phonon_percent_of_heat_carrying_phonons_scattering": 24, "tunnelling_percent_of_conductivity": 9}, "ground_state": {"method": "r²SCAN", "program": "dft", "energy_above_hull_meV_per_atom": 0, "magnetic_order": "none"}, "notes_on_the_results": {"notes": ["These force constants put the top of the spectrum at 499 cm⁻¹, where frozen waves give 563, so the fit is doubtful.", "The conductivity would be 40% higher without four-phonon scattering, and 2% lower in the relaxation-time approximation.", "Our own correction for the longest sound waves, which phono3py's mesh samples poorly, gives 7% of the conductivity.", "The grains' walls are taken to scatter every phonon. The conductivity in grains includes 0.24 W/(m K) of tunnelling, which was calculated again with the walls' scattering added to the modes' widths. The values by axis within one grain include tunnelling.", "Tunnelling isn't calculated again for the mean values without four-phonon scattering and with one isotope of each element, but is held at 0.24 W/(m K).", "By the fitted force constants, the lowest optical mode at Γ is 58 cm⁻¹, moving the atoms mostly perpendicular to c, with 70% of its kinetic energy on Ag and 29% on Th; and the lowest mode of the waves that double the cell, at Z, is 35 cm⁻¹, moving the atoms mostly perpendicular to c, with 94% of its kinetic energy on Th. Under 40 cm⁻¹ the fit can be off by tens of cm⁻¹, and can hide a weak instability. A mode can be low because its atoms are heavy, so these shares needn't show which atom is held most loosely.", "At 600 K its phonons are strongly damped. Heat then also shifts their frequencies, which is left out, and can change the value by a third or more.", "A separate calculation of its harmonic spectrum, by frozen waves, found no imaginary mode at its own wavevectors."]}, "run_times": {"this_property": ["Drawing of randomly displaced supercells: 1 s on 4 vCPUs (AMD EPYC).", "r²SCAN single point, 94 runs: from 12 s (24 atoms, 45 k-points) to 62 s (40 atoms, 4×4×4 k-mesh) on 16 vCPUs (AMD EPYC), summing to 42 min.", "phono3py and FourPhonon, phonon Boltzmann transport with three-phonon scattering and randomly sampled four-phonon processes, after a fit of force constants to given forces (8 atoms, 1,183 three-phonon q-points): 3.0 min on 16 vCPUs (AMD EPYC).", "Together these used 12 vCPU-hours."]}}